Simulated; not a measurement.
{"formula": "CaB5O8(OH)·H2O", "space_group": "P2_1/c", "property": "point defect", "of": {"defect": "Be on B's site", "site": ["B", "4e", 0.0872, 0.155, 0.551]}, "method": {"name": "r²SCAN+rVV10 supercell at one k-point, searched from several starting structures in PBEsol, corrected for its size, and set against HSE06's band edges", "program": "VASP 6.6.1, with our DFT code for the band edges and the permittivity, and pydefect 0.10.1 for the correction", "known_error": "Twenty-four acceptors' levels were 0.26 eV from measured ones on average, and mostly too deep; formation energies were 0.5 eV off for Schottky and Frenkel pairs, nearly all in halides, and a like calculation of neutral oxygen vacancies was 0.8 eV off."}, "notes": ["Charges from +1 to −1 were calculated, in a supercell of 228 atoms whose images lie 11.2 Å apart. There, at one mean-value k-point, away from Γ, VASP relaxed eleven defect structures with PBEsol, and then, with r²SCAN+rVV10, the best at each charge that the defect held. A relaxation stops, often at its first step in the second functional, once it is predicted to gain under 4 meV more in the first or 8 meV in the second, and that gain is counted. One that runs out of steps may have up to 50 meV left. The size correction (after Kumagai and Oba) uses a static permittivity of 6.0 to 8.0 by axis. Of three sites it is on the one that is lowest at a charge of −1, by 0.35 and 0.78 eV in PBEsol. Its other charges were started only there, and on another site its levels may differ. Of the five sites that B has, only three were calculated.", "This Be has no valence electron left to give once the defect's charge is −1, so at +1 the further holes are on the host's atoms. Only the nearest neighbours are listed, so longer bonds may be left out. HSE06 often makes so wide a gap too narrow, by a few tenths of an eV or, in the widest, by over 2 eV, so levels may lie further from one edge or both than is given, and one just inside the true gap may be missed. The edges' error also passes into the formation energies of charged states, and of those with a shallow or localised carrier.", "The remaining notes are on the crystal's structure and ground state.", "The gap in r²SCAN+rVV10 is typically 20 to 30% too narrow, by our tests."], "caution": "Some of these results are doubtful; see the notes after them.", "structure": {"cell": {"a": 6.511, "b": 19.355, "c": 6.513, "beta": 119.4}, "sites": [["Ca", "4e", 0.1813, 0.1933, 0.0414], ["H", "4e", 0.1213, 0.0391, -0.0542], ["H", "4e", 0.1764, 0.5426, 0.093], ["H", "4e", 0.374, 0.0519, 0.1571], ["B", "4e", 0.0872, 0.155, 0.551], ["B", "4e", 0.2222, 0.6841, 0.3487], ["B", "4e", 0.3229, 0.6716, 0.0417], ["B", "4e", 0.3239, 0.0491, 0.6478], ["B", "4e", 0.4866, 0.6599, 0.7685], ["O", "4e", 0.0099, 0.1912, 0.3204], ["O", "4e", 0.0921, 0.6659, 0.8764], ["O", "4e", 0.1082, 0.0813, 0.5249], ["O", "4e", 0.2149, 0.0718, 0.0677], ["O", "4e", 0.2724, 0.6905, 0.5745], ["O", "4e", 0.3, 0.1884, 0.7257], ["O", "4e", 0.3337, 0.5217, 0.1632], ["O", "4e", 0.3902, 0.6721, 0.282], ["O", "4e", 0.4733, 0.5855, 0.7393], ["O", "4e", 0.5023, 0.6781, 0.9968]], "relaxed_in": "r²SCAN+rVV10", "starting_structure": "a measured one from the Crystallography Open Database"}, "values": {"host_band_gap_eV": 7.33, "stable_charges": [0, -1], "further_charges_may_be_stable": true, "transition_levels": [{"charges": "0/-1", "above_valence_band_eV": 1.31, "below_conduction_band_eV": 6.02}], "formation_energy_with_fermi_level_at_valence_band_top_eV": {"0": 2.78, "-1": 4.09}, "formation_energy_with_fermi_level_in_mid_gap_eV": 0.42, "growth_for_these_energies": {"favours_the_defect": "most", "chemical_potentials_from_elements_at_0_K_eV": {"Be": -5.13, "B": -4.89}, "in_equilibrium_with": ["the phases into which the crystal would decompose, in its place", "O₂ gas at 1000 K and 1 bar", "solid CaB₄O₇ from the Materials Project", "solid CaB₃O₄(OH)₃ from the Materials Project", "solid Ca₂B₁₀O₁₆[B(OH)₃](OH)₂·H₂O", "solid BeBO₂(OH) from our own calculations"]}, "unpaired_electrons": {"0": 1, "-1": 0}, "capture_of_a_carrier": {"charge_before": 0, "captures": "electron", "zero_phonon_line_eV": 6.02, "relaxation_energy_eV": 1.88, "mean_phonon_energy_meV": 105, "huang_rhys_factor": null, "classical_barrier_to_nonradiative_capture_eV": 2.28, "emission_peak_if_radiative_eV": 4.14, "emission_width_at_300_K_eV": 1.07}}, "ground_state": {"method": "r²SCAN+rVV10", "program": "our DFT code", "energy_above_hull_meV_per_atom": 8, "magnetic_order": "none"}, "notes_on_the_results": {"notes": ["Aligned by the mean electrostatic potential, HSE06's valence-band top lies 0.82 eV below r²SCAN+rVV10's, and its conduction-band bottom 0.46 eV above r²SCAN+rVV10's, whose gap is 6.04 eV with the supercell's settings. Unless it is said below, a deep level stays put while those edges move, so its depth changes by that edge's shift.", "At a charge of −1, it has 4 O at 1.58 to 1.63 Å, where B had 4 O at 1.44 to 1.50 Å. At a charge of 0, with one unpaired electron and 88% of the atoms' spin on two O, it has 4 O at 1.57 to 1.64 Å, where B had 4 O at 1.44 to 1.50 Å. At a charge of +1, it has 4 O at 1.50 to 1.76 Å, where B had 4 O at 1.44 to 1.50 Å, and one H atom has moved 0.9 Å off its site, and two O have formed a bond of 1.52 Å.", "These energies put the crystal 8 meV per atom above its competing phases of other formulas, which is within the functional's error, so it is taken as level with them, which narrows the chemical potentials' range or fixes them.", "At a charge of 0 the defect can capture an electron from the conduction-band bottom, which frees 6.02 eV. The atoms then move, by 4.1 amu^½ Å in mass-weighted distance, and give 1.88 eV to phonons, so the emission peaks at 4.14 eV. Of that relaxation, 0.33 eV is the correction for the cell's size, mostly for the ions' polarisation beyond it. The motion and its forces are only those within the cell. By the forces that set off that motion, the phonons' mean energy is 105 meV, and so the Huang–Rhys factor is 18. That makes the band 1.05 eV wide at half its height in the cold, and 1.07 eV at 300 K. The two states' parabolas cross 2.3 eV up, which is the classical barrier to capture without light. Any error in HSE06's gap passes into these energies. Stiff modes rule the phonons' mean energy, and far softer ones the atoms' motion, so that Huang–Rhys factor can't be trusted. The electron is taken from its band's edge, though by this method it first traps itself in this crystal, by 1.14 eV, which would lower the zero-phonon line by as much. In our tests in GaN, this method's emission peaks were 0.15 to 0.9 eV too low.", "At a charge of +1, but for the move of the valence-band top to HSE06's, holes are bound hardly more deeply than in the perfect crystal, if at all, and may lie on the host. So that charge isn't counted. Whether a charge more positive than 0 is stable isn't known, since that turns on an energy that this method can't give.", "These numbers aren't settled, and are only for information. With the Fermi level at the valence-band top, the formation energy came out at 2.14 eV at a charge of +1. Counted from the valence-band top, the runs put the level (+1/0) at 0.64 eV.", "H₂ and O₂ are taken as no richer than at 1000 K and 1 bar, and all else is at 0 K. With the Fermi level less than 3.24 eV below the conduction-band bottom its energy is below zero, so it would form until it had pushed the Fermi level back."]}, "run_times": {"this_property": ["Our DFT code, r²SCAN single point, 2 runs (76 atoms): 13 s (12 k-points) and 36 s (72 k-points) on 16 vCPUs (AMD EPYC).", "Our DFT code, r²SCAN single point with band energies, 4 runs (76 atoms): from 15 s (12 k-points, bands at 10 k-points) to 41 s (12 k-points, bands at 54 k-points) on 16 vCPUs (AMD EPYC), summing to 97 s.", "Our DFT code, HSE06 single point with band energies (76 atoms, 9 k-points, bands at 1 k-point): 2.4 min on 32 vCPUs (AMD EPYC).", "Our DFT code, r²SCAN DFPT Γ-point phonons, permittivity and Born charges with their ground state (76 atoms, 12 k-points, further k-points of its own for the field's response): 4.3 min on 16 vCPUs (AMD EPYC).", "pydefect, finite-size charge corrections, 12 runs: 2 to 3 s each on 4 vCPUs, summing to 35 s.", "Its runs, timed or not, include those on the perfect crystal, and any on an element, but not those behind its hull of competing phases."]}}